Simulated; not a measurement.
{"formula": "YRhGaAl4", "space_group": "P4/mmm", "property": "optical response and colour of a metal", "method": {"name": "r²SCAN", "program": "dft", "known_error": "In our tests on 21 metals, its reflectance near 633 nm missed the measured one by 4 percentage points in the median, but by 19 to 28 in copper, TiN and AuAl₂, and in an earlier test by 38 in VN."}, "notes": ["The spectrum is that of independent particles, without local fields or spin–orbit coupling. The free electrons' damping isn't calculated, but taken as 0.1 eV. The transitions between bands are smeared by 0.1 eV, and their lifetimes, which would smooth peaks and dips, are left out.", "A reflectance is a flat surface's at normal incidence, and the colour is that of its mirror reflection in daylight. They and ε are means over polarisations. The film is free-standing and has that mean ε, and the sunlight is AM1.5G. The sphere is far smaller than the wavelength, and a value for a range is a mean over photon energy.", "The lowest plasmon is taken as the first energy at which ε₁ rises through zero with an ε₂ under 2, or under 5 if that zero is sharp. The strongest peak of energy loss can lie far higher. Over 8 eV ε₁ often grazes zero, so the plasmon can be many eV wide, and another zero could have counted. Its energy hasn't been tested against measurement."], "values": {"unscreened_plasma_energy_of_free_electrons_eV": 4.89, "least_unscreened_plasma_energy_over_polarisations_eV": 3.72, "polarisation_of_plasmon_and_onset": "across c", "lowest_plasmon_eV": 15.72, "interband_onset_eV": null, "reflectance_percent": {"450 nm": 54, "550 nm": 52, "633 nm": 52, "650 nm": 51}, "permittivity_at_633_nm": {"ε1": 4.8, "ε2": 21}, "interband_ε2": {"0.5 eV": 26, "0.75 eV": 23, "1 eV": 19, "1.25 eV": 17, "1.5 eV": 21, "2 eV": 21, "3 eV": 17, "5 eV": 11}, "colour_CIELAB": {"L*": 77, "a*": 1, "b*": -1, "C*": 2}, "sunlight_absorbed_by_an_opaque_piece_percent": 44, "daylight_through_a_10_nm_film_percent": 22, "width_of_hyperbolic_range_eV": 0.0, "absorption_of_a_small_sphere_in_water_um2_per_um3": {"400 to 700 nm": 13, "700 to 1350 nm": 6.2}, "mean_interband_ε2_from_800_to_2500_nm": 20}, "structure": {"cell": {"a": 4.257, "c": 6.908}, "sites": [["Y", "1a", 0, 0, 0], ["Rh", "1b", 0, 0, 0.5], ["Ga", "1c", 0.5, 0.5, 0], ["Al", "4i", 0, 0.5, 0.3064]], "relaxed_in": "r²SCAN", "starting_structure": "a calculated one from the Open Quantum Materials Database"}, "ground_state": {"method": "r²SCAN", "program": "dft", "energy_above_hull_meV_per_atom": 43, "magnetic_order": "none"}, "notes_on_the_results": {"notes": ["The free electrons' plasma energy is 4.89 eV (5.4 across c and 3.7 along c). The plasmon is given for light polarised across c, where the crystal conducts best. That polarisation's ε₁ first rises through zero at 1.31 eV, but with an ε₂ of 17 that is too damped to count as a plasmon. The lowest zero that is sharp, or has little loss, is the plasmon at 15.72 eV.", "For light polarised across c, the ε₂ of the transitions between bands is already over 1 at 0.3 eV, the lowest energy that is looked at, so no onset is given. A clear window, in which it stays under 1 just above the plasmon, is looked for only where the plasmon lies under 5 eV.", "The absorption of a small sphere of it in water has no strong, clear peak between 0.5 and 5 eV, but rises to 49 μm² per μm³ by 5 eV. The sphere's plasmon needs ε₁ near −3.5 and a small ε₂.", "From 0.77 eV to 1.30 eV, ε₁ is negative for one polarisation and positive for another, and that is the widest of several such stretches. But to count as hyperbolic it has to be larger in size than ε₂ in both, and no such range is 0.05 eV wide. Within that stretch it comes nearest at 1.10 eV, where ε is −8.9 + 18i across c and 10 + 22i along c."]}, "run_times": {"this_property": ["r²SCAN single point with independent-particle optics (7 atoms, 490 k-points, 245-point k-mesh for the optics, 76 bands, k·p interpolation between the k-points): 32 s on 4 vCPUs (AMD EPYC)."]}}